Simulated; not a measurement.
{"formula": "GaAlP2", "space_group": "R3m", "property": "large polarons", "method": {"name": "r²SCAN, by Fröhlich's model and Feynman's solution of it, from the band masses, the Born charges and the vibrations at Γ", "program": "dft", "known_error": "In our tests on six simple semiconductors and halides, the electrons' coupling lay within 20% of the value that follows from measurements in five (listed by Devreese, arXiv:cond-mat/0004497) and was half of it in CuCl (whose measured phonon we took from memory), and holes, edges of d or f bands and compounds of Pb, Bi or Po weren't tested."}, "notes": ["Masses are in electron masses, at the polar phonons' energy from each band edge, and α is the Fröhlich coupling. The model leaves out short-range forces, which can trap a carrier whatever its α.", "Here k is in the reciprocal vectors of the cell that is given.", "The remaining notes are on the crystal's structure and ground state.", "The gap in r²SCAN is typically 20 to 30% too narrow, by our tests."], "values": {"electron_frohlich_coupling": 0.243, "electron_polaron_binding_meV": 13, "electron_polaron_mass_m_e": 0.35, "hole_frohlich_coupling": 0.302, "hole_polaron_binding_meV": 16, "hole_polaron_mass_m_e": 0.56, "mean_longitudinal_polar_phonon_meV": 54}, "structure": {"cell": {"a": 3.866, "c": 18.937}, "sites": [["Ga", "3a", 0, 0, 0], ["Al", "3a", 0, 0, 0.4997], ["P", "3a", 0, 0, 0.125], ["P", "3a", 0, 0, 0.6249]], "relaxed_in": "r²SCAN", "starting_structure": "a guess, made by putting other elements into another crystal's structure, and relaxing or resizing it with learned potentials"}, "ground_state": {"method": "r²SCAN", "program": "dft", "energy_above_hull_meV_per_atom": 3, "magnetic_order": "none"}, "notes_on_the_results": {"notes": ["ε∞ is 8.33 and ε₀ is 10.5, and 1/ε∞ − 1/ε₀, as a mean over directions, is 0.0244. The longitudinal polar modes that screen most lie between 45 and 59 meV.", "Electrons, at a point near k = (0, 0.47, 1.16): the conductivity mass is 0.34, and α uses ⟨√m⟩² = 0.40. Summed over the polar modes, α is 0.24, and with a mean phonon of 54 meV the length √(ħ/2mω) is 13.3 Å. The polaron is bound by 13.3 meV, and its mass is 0.35. With the band's anisotropy, the coupling is taken to add to the polaron's mass as α = 0.28 would in a round band. By direction and band, the masses run from about 0.22 to 1.6 or more, so one mass stands for them only roughly.", "Holes, at Γ: the conductivity mass is 0.53, and α uses ⟨√m⟩² = 0.61, over 3 bands. Summed over the polar modes, α is 0.30, and with a mean phonon of 54 meV the length √(ħ/2mω) is 10.7 Å. The polaron is bound by 16.5 meV, and its mass is 0.56. By direction and band, the masses run from about 0.12 to 2.6 or more, so one mass stands for them only roughly."]}, "run_times": {"this_property": ["r²SCAN DFPT Γ-point phonons, permittivity and Born charges with their ground state (4 atoms, 196 k-points, 1,344-point k-mesh for the field's response in a reduced basis): 2.2 min on 4 vCPUs (AMD EPYC).", "r²SCAN single point with band energies, 2 runs (4 atoms, 108 k-points): 2 s (bands at 56 k-points) and 4 s (bands at 197 k-points) on 4 vCPUs (AMD EPYC).", "Together these used 9.3 vCPU-minutes."]}}